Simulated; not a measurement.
{"title": "Al in place of Si, by its depth in Si(001)-2×1, strained by −3.0% in its plane", "sort": "surface segregation", "process": "epitaxy on Si from the vapour, or its doping, pretreatment or contamination", "equation": "Al (deep) + Si (shallow) → Al (shallow) + Si (deep)", "surface": "Si(001)-2×1, strained by −3.0% in its plane: rows of dimers, eight to a cell. It is clean.", "series": [{"series": "surface segregation, as the dopant changes (crystal: Si; face: (001)-2×1; cover: none; strain: strained by −3.0% in its plane)", "what_changes": "the dopant", "here": "Al"}, {"series": "surface segregation, as the strain changes (dopant: Al; crystal: Si; face: (001)-2×1; cover: none)", "what_changes": "the strain", "here": "strained by −3.0% in its plane"}, {"series": "surface segregation, as the crystal changes (dopant: Al; face: (001)-2×1; cover: none; strain: strained by −3.0% in its plane)", "what_changes": "the crystal", "here": "Si"}, {"series": "surface segregation, as the cover changes (dopant: Al; crystal: Si; face: (001)-2×1; strain: strained by −3.0% in its plane)", "what_changes": "the cover", "here": "none"}], "method": {"slab": "The slab has 14 atomic layers, and was built, before its strain, at the bulk's r²SCAN+rVV10 lattice constants. Its lowest two layers are held, as is the underside's ending of H. The top's reconstruction and cover were chosen, and weren't tested against others. The dopant was relaxed from the lattice's sites. No other form, such as an interstitial, was searched for. For this record DFT relaxed all but the 64 held atoms of the slab's 256 (AlSi₂₂₃H₃₂), in a periodic cell of 14.91 by 14.91 Å at 90° (2.22 nm²) that is 32.5 Å high.", "dft": "Plane-wave PAW DFT in our DFT code, with a cutoff of 510 eV (around which the plane waves fade out), the single k-point (0.25, 0.25), Gaussian smearing of 0.02 eV and a dipole correction. Structures were converged on r²SCAN+rVV10's own forces, to 0.03 eV/Å unless a doubt says otherwise, by our optimiser, in which a learned potential only chooses the next point. Each energy is then a single point with a search for lower electronic states, magnetic ones included. The values in HSE06-D3(BJ), rev-vdW-DF2 and RPBE are such single points on r²SCAN+rVV10's structures, and not those methods' own minima or saddles. RPBE has no dispersion term, so can put a state that dispersion binds, as it does a large adsorbed molecule, far too high.", "search": "Each slab was relaxed by DFT from the built lattice, with no search for rebuilt forms, so a lower form may exist.", "warnings": "The optimiser's points go through the program's interface for dynamics, which can warn of a trajectory's energy whenever the search jumps to an unrelated structure. A real change of electronic state at a given structure shows against its single point, and is then listed as a doubt."}, "known_errors": ["This sort of step missed our check against measurements. Against 6 measured segregation enthalpies on Si(001) and Ge(001), r²SCAN+rVV10 was off by 0.29 eV on average (53% of their mean size), and too low in 4. On the same structures the error was 0.30 eV (53%) in HSE06-D3(BJ), 0.26 eV (47%) in rev-vdW-DF2, 0.28 eV (51%) in RPBE. Of 9 differences over 0.3 eV between those cases, r²SCAN+rVV10 had the right sign in 8, and was off by 0.39 eV (72%) on average. The references are all one laboratory's, from growth that may not have reached equilibrium, and no compound was checked.", "On our structures, mostly of non-metals, VASP's single points repeated 133 of r²SCAN+rVV10's barriers to 0.008 eV on average (1% of their mean size), and 159 reaction energies to 0.012 eV (1%). A finer k-mesh moved such values by under 0.01 eV on average (under 1%), and by 0.17 eV at most.", "Segregation energies can depend more on the k-mesh than that average, where the dopant gives a carrier. A dopant can also give its carrier to the surface's own states, and its energy then needn't have levelled off by the deep reference's layer.", "Energies are electronic ones, extrapolated to no smearing, with no zero-point, thermal or entropy terms and no spin–orbit coupling. They hold for this slab and coverage, and the slab's size wasn't varied for this case."], "doubts": ["Some of these results are doubtful; see the notes after them."], "values": [{"quantity": "segregation energy to the top atomic layer", "definition": "The neutral slab's energy with the Al atom there, less that with it in the ninth atomic layer, so it's negative where the shallower site is favoured. There is one Al atom to 222 Å² of the face, so neither state is the dilute bulk's. A state whose carrier was spread out was also relaxed from the structure and moments of one in which it's trapped.", "eV": {"r²SCAN+rVV10": -1.15, "HSE06-D3(BJ)": -1.33, "rev-vdW-DF2": -0.89, "RPBE": -0.82}, "agreement": "The slab's 3 methods with dispersion agree on the sign, and span 0.44 eV, or 38% of r²SCAN+rVV10's value. RPBE, without dispersion, has the same sign as r²SCAN+rVV10."}, {"quantity": "segregation energy to the second atomic layer", "definition": "As for the value before, at this site.", "eV": {"r²SCAN+rVV10": -0.64, "HSE06-D3(BJ)": -0.76, "rev-vdW-DF2": -0.45, "RPBE": -0.41}, "agreement": "The slab's 3 methods with dispersion agree on the sign, and span 0.31 eV, or 48% of r²SCAN+rVV10's value. RPBE, without dispersion, has the same sign as r²SCAN+rVV10."}, {"quantity": "segregation energy to the third atomic layer (between the dimer rows)", "definition": "As for the value before, at this site.", "eV": {"r²SCAN+rVV10": -0.36, "HSE06-D3(BJ)": -0.36, "rev-vdW-DF2": -0.35, "RPBE": -0.37}, "agreement": "The slab's 3 methods with dispersion agree on the sign, and span 0.01 eV, or 3% of r²SCAN+rVV10's value. RPBE, without dispersion, has the same sign as r²SCAN+rVV10."}, {"quantity": "segregation energy to the third atomic layer (under a dimer row)", "definition": "As for the value before, at this site.", "eV": {"r²SCAN+rVV10": -0.76, "HSE06-D3(BJ)": -0.8, "rev-vdW-DF2": -0.55, "RPBE": -0.52}, "agreement": "The slab's 3 methods with dispersion agree on the sign, and span 0.25 eV, or 33% of r²SCAN+rVV10's value. RPBE, without dispersion, has the same sign as r²SCAN+rVV10."}, {"quantity": "segregation energy to the fourth atomic layer (between the dimer rows)", "definition": "As for the value before, at this site.", "eV": {"r²SCAN+rVV10": -0.22, "HSE06-D3(BJ)": -0.24, "rev-vdW-DF2": -0.21, "RPBE": -0.22}, "agreement": "The slab's 3 methods with dispersion agree on the sign, and span 0.03 eV, or 14% of r²SCAN+rVV10's value. RPBE, without dispersion, has the same sign as r²SCAN+rVV10."}, {"quantity": "segregation energy to the fourth atomic layer (under a dimer row)", "definition": "As for the value before, at this site.", "eV": {"r²SCAN+rVV10": -0.21, "HSE06-D3(BJ)": -0.3, "rev-vdW-DF2": -0.06, "RPBE": -0.05}, "agreement": "The slab's 3 methods with dispersion agree on the sign, and span 0.24 eV, or 114% of r²SCAN+rVV10's value. RPBE, without dispersion, has the same sign as r²SCAN+rVV10."}, {"quantity": "segregation energy to the sixth atomic layer", "definition": "As for the value before, at this site.", "eV": {"r²SCAN+rVV10": -0.04, "HSE06-D3(BJ)": -0.05, "rev-vdW-DF2": -0.04, "RPBE": -0.04}, "agreement": "The slab's 3 methods with dispersion agree on the sign, and span 0.01 eV. RPBE, without dispersion, has the same sign as r²SCAN+rVV10."}], "notes": ["HSE06-D3(BJ)'s values are less sure, since the program warned of the state “Al in the top atomic layer”, the state “Al in the second atomic layer”, the state “Al in the third atomic layer (between the dimer rows)”, the state “Al in the third atomic layer (under a dimer row)”, the state “Al in the fourth atomic layer (between the dimer rows)”, the state “Al in the fourth atomic layer (under a dimer row)”, the state “Al in the sixth atomic layer” and the state “Al in the ninth atomic layer” (dispersion reference change, gap may close)."], "states": {"about": "All of these are r²SCAN+rVV10's, unless a key names another method. An atom's number is its place in the cell, and a bonded neighbour is any atom within about 1.3 times the sum of the covalent radii, which at a saddle can be a mere contact. Bader's charges are left out where their basins were doubtful, and on a slab with covalent bonds between like atoms, where their signs can mislead. Löwdin's are on another scale, and are too positive by the electrons that their orbitals miss, as their mean shows. Atoms' moments are Hirshfeld's. A slab's gap and edges are those of the whole thin slab at its k-points, surface states and underside included, so they aren't the material's own. Those points omit Γ, so they can overstate even the slab's gap, and serve only to compare states. The dipole is the whole cell's, and is positive where its positive end is on top.", "each": [{"state": "Al in the top atomic layer", "formula": "AlSi₂₂₃H₃₂", "forms_relaxed_by_dft": 2, "bonded_neighbours_Å": {"Al11": "Si23 2.39, Si27 2.39, Si12 2.41"}, "loewdin_charges_e": {"Al11": 0.32, "mean of all atoms": 0.04}, "moments_muB": {"cell": 1.0, "Si12": 0.56}, "gap_eV": {"r²SCAN+rVV10": 0.66, "HSE06-D3(BJ)": 1.03}, "band_edges_from_the_vacuum_eV": {"r²SCAN+rVV10": {"highest_filled": -5.14, "lowest_empty": -4.48}, "HSE06-D3(BJ)": {"highest_filled": -5.33, "lowest_empty": -4.3}}, "dipole_e_Å": -0.15, "positions_Å": "Al11 8.47 7.45 24.70; Si12 10.86 7.46 24.98; Si23 7.47 5.53 23.69; Si27 7.47 9.37 23.69"}, {"state": "Al in the second atomic layer", "formula": "AlSi₂₂₃H₃₂", "forms_relaxed_by_dft": 4, "bonded_neighbours_Å": {"Al23": "Si11 2.35, Si7 2.40, Si38 2.43, Si39 2.66"}, "loewdin_charges_e": {"Al23": 0.14, "mean of all atoms": 0.04}, "moments_muB": {"cell": 1.0, "Si12": 0.5}, "gap_eV": {"r²SCAN+rVV10": 0.53, "HSE06-D3(BJ)": 0.87}, "band_edges_from_the_vacuum_eV": {"r²SCAN+rVV10": {"highest_filled": -5.2, "lowest_empty": -4.67}, "HSE06-D3(BJ)": {"highest_filled": -5.38, "lowest_empty": -4.52}}, "dipole_e_Å": -0.21, "positions_Å": "Si7 8.06 3.31 25.45; Si11 8.25 7.22 24.40; Al23 7.33 5.09 24.03; Si38 5.57 5.50 22.40; Si39 9.29 5.80 22.38"}, {"state": "Al in the third atomic layer (between the dimer rows)", "formula": "AlSi₂₂₃H₃₂", "forms_relaxed_by_dft": 3, "bonded_neighbours_Å": {"Al38": "Si23 2.41, Si22 2.41, Si54 2.46, Si58 2.46"}, "loewdin_charges_e": {"Al38": 0.07, "mean of all atoms": 0.04}, "moments_muB": {"cell": 1.0}, "gap_eV": {"r²SCAN+rVV10": 0.1, "HSE06-D3(BJ)": 0.26}, "band_edges_from_the_vacuum_eV": {"HSE06-D3(BJ)": {"highest_filled": -5.48, "lowest_empty": -5.22}}, "dipole_e_Å": -0.39, "positions_Å": "Si22 3.60 5.77 23.89; Si23 7.59 5.42 23.89; Al38 5.59 5.59 22.55; Si54 5.56 3.73 20.95; Si58 5.63 7.46 20.95"}, {"state": "Al in the third atomic layer (under a dimer row)", "formula": "AlSi₂₂₃H₃₂", "forms_relaxed_by_dft": 2, "bonded_neighbours_Å": {"Al39": "Si59 2.42, Si55 2.51, Si24 2.56, Si23 2.56, Si11 2.76, Si8 2.89"}, "loewdin_charges_e": {"Al39": 0.14, "mean of all atoms": 0.04}, "moments_muB": {"cell": 1.0, "Si12": 0.37}, "gap_eV": {"r²SCAN+rVV10": 0.48, "HSE06-D3(BJ)": 0.74}, "band_edges_from_the_vacuum_eV": {"r²SCAN+rVV10": {"highest_filled": -5.09, "lowest_empty": -4.61}, "HSE06-D3(BJ)": {"highest_filled": -5.2, "lowest_empty": -4.46}}, "dipole_e_Å": -0.17, "positions_Å": "Si8 10.20 3.75 24.47; Si11 8.17 7.28 24.44; Si23 7.34 5.26 23.95; Si24 11.44 5.57 24.06; Al39 9.41 5.73 22.52; Si55 9.27 3.84 20.88; Si59 9.39 7.44 20.80"}, {"state": "Al in the fourth atomic layer (between the dimer rows)", "formula": "AlSi₂₂₃H₃₂", "forms_relaxed_by_dft": 3, "bonded_neighbours_Å": {"Al58": "Si75 2.40, Si74 2.41, Si38 2.45, Si42 2.45"}, "loewdin_charges_e": {"Al58": 0.07, "mean of all atoms": 0.04}, "moments_muB": {"cell": 0.99}, "gap_eV": {"r²SCAN+rVV10": 0.07, "HSE06-D3(BJ)": 0.22}, "band_edges_from_the_vacuum_eV": {"HSE06-D3(BJ)": {"highest_filled": -5.38, "lowest_empty": -5.16}}, "dipole_e_Å": -0.28, "positions_Å": "Si38 5.61 5.55 22.56; Si42 5.59 9.36 22.55; Al58 5.64 7.45 21.02; Si74 3.79 7.47 19.47; Si75 7.46 7.45 19.46"}, {"state": "Al in the fourth atomic layer (under a dimer row)", "formula": "AlSi₂₂₃H₃₂", "forms_relaxed_by_dft": 2, "bonded_neighbours_Å": {"Al59": "Si76 2.39, Si75 2.42, Si39 2.42, Si43 2.54"}, "loewdin_charges_e": {"Al59": 0.09, "mean of all atoms": 0.04}, "moments_muB": {"cell": 1.0, "Si15": 0.42}, "gap_eV": {"r²SCAN+rVV10": 0.53, "HSE06-D3(BJ)": 0.82}, "band_edges_from_the_vacuum_eV": {"r²SCAN+rVV10": {"highest_filled": -5.07, "lowest_empty": -4.55}, "HSE06-D3(BJ)": {"highest_filled": -5.18, "lowest_empty": -4.36}}, "dipole_e_Å": -0.15, "positions_Å": "Si39 9.30 5.66 22.34; Si43 9.38 9.72 22.43; Al59 9.42 7.65 20.97; Si75 7.46 7.50 19.56; Si76 11.30 7.48 19.52"}, {"state": "Al in the sixth atomic layer", "formula": "AlSi₂₂₃H₃₂", "forms_relaxed_by_dft": 3, "bonded_neighbours_Å": {"Al87": "Si102 2.39, Si103 2.39, Si71 2.41, Si75 2.41"}, "loewdin_charges_e": {"Al87": 0.06, "mean of all atoms": 0.04}, "moments_muB": {"cell": 0.99}, "gap_eV": {"r²SCAN+rVV10": 0.07, "HSE06-D3(BJ)": 0.2}, "band_edges_from_the_vacuum_eV": {"HSE06-D3(BJ)": {"highest_filled": -5.35, "lowest_empty": -5.15}}, "dipole_e_Å": -0.27, "positions_Å": "Si71 7.44 3.69 19.59; Si75 7.34 7.50 19.59; Al87 7.43 5.59 18.12; Si102 5.56 5.61 16.64; Si103 9.36 5.58 16.71"}, {"state": "Al in the ninth atomic layer", "formula": "AlSi₂₂₃H₃₂", "forms_relaxed_by_dft": 3, "bonded_neighbours_Å": {"Al139": "Si122 2.38, Si123 2.39, Si151 2.40, Si155 2.40"}, "loewdin_charges_e": {"Al139": 0.05, "mean of all atoms": 0.04}, "moments_muB": {"cell": 0.98}, "gap_eV": {"r²SCAN+rVV10": 0.06, "HSE06-D3(BJ)": 0.18}, "band_edges_from_the_vacuum_eV": {"HSE06-D3(BJ)": {"highest_filled": -5.36, "lowest_empty": -5.18}}, "dipole_e_Å": -0.22, "positions_Å": "Si122 5.55 7.48 15.36; Si123 9.38 7.44 15.43; Al139 7.48 7.45 13.97; Si151 7.48 5.56 12.50; Si155 7.45 9.35 12.50"}]}, "notes_on_the_results": {"doubts": ["In the deep reference the dopant's carrier is spread out, while with the dopant in some shallower sites it's trapped on one other atom. Those values include that trapping, which a hybrid tends to favour.", "As DFT relaxed the state “Al in the second atomic layer”, Si11–Si39 formed.", "The slab is bonded otherwise in the state “Al in the second atomic layer” than in “Al in the ninth atomic layer” (Si11–Si39 formed), so the energy between them includes that rebuilding.", "The slab is bonded otherwise in the state “Al in the third atomic layer (under a dimer row)” than in “Al in the ninth atomic layer” (Si8–Al39 and Si11–Al39 formed), so the energy between them includes that rebuilding.", "The slab is bonded otherwise in the state “Al in the fourth atomic layer (under a dimer row)” than in “Al in the ninth atomic layer” (Si11–Si39 and Si16–Si43 formed), so the energy between them includes that rebuilding."]}, "run_times": ["a run of our DFT code that needed more memory, 18 runs (256 atoms): 435 to 1,799 s each on 16 vCPUs (AMD EPYC, Intel Xeon).", "r²SCAN+rVV10 relaxation in our DFT code, with the learned potential PET-MAD choosing the steps, 18 runs (256 atoms): 303 to 1,499 s each on 32 vCPUs (AMD EPYC, Intel Xeon).", "r²SCAN+rVV10 single point in our DFT code, with a search for lower electronic states, 22 runs (256 atoms): 267 to 1,095 s each on 16 vCPUs (AMD EPYC, AMD EPYC 9755, Intel Xeon, Intel Xeon 6975P-C).", "r²SCAN+rVV10 relaxation in our DFT code, with the learned potential PET-MAD choosing the steps, 4 runs (256 atoms): 608 to 2,748 s each on 16 vCPUs (AMD EPYC, Intel Xeon).", "rev-vdW-DF2 single point in our DFT code, with a search for lower electronic states, 8 runs (256 atoms): 261 to 635 s each on 16 vCPUs (AMD EPYC, Intel Xeon).", "RPBE single point in our DFT code, with a search for lower electronic states, 8 runs (256 atoms): 168 to 498 s each on 16 vCPUs (AMD EPYC, Intel Xeon).", "HSE06-D3(BJ) single point in our DFT code, with a search for lower electronic states, 7 runs (256 atoms): 37 to 58 s each on one H100.", "HSE06-D3(BJ) single point in our DFT code, with a search for lower electronic states (256 atoms): 619 s on 32 vCPUs (AMD EPYC)."]}